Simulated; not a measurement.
{"material": "amorphous Sc₂O₃ on GaP", "family": "amorphous insulators on silicon, germanium and other cubic channels", "design": {"channel": "GaP", "host": "Sc", "guest": null, "share": 0.2, "nitrogen": 0}, "what": "one periodic stack of amorphous Sc₂O₃ and GaP(001), with two interfaces", "formula": "Ga48Sc50O87P40", "method": "A stack is periodic, with two abrupt interfaces on GaP(001), and has no native oxide, interlayer, hydrogen or fixed charge. Both of the channel's faces end in Ga. The insulator has just enough extra anions to take the electrons of the faces' cut bonds. The insulator was melted and quenched between the faces by the learned potential PET-MAD, with every mass set to 25 u, under restraints that keep the channel whole, its back bonds free of anions, the anions apart and the film unpolarised. Then r²SCAN relaxed it for up to about eight steps at one k-point, with the channel's inner planes held, and lined up the two sides by the potentials at their atoms. The insulator's edges are medians over 6 cells of the glass alone, which PET-MAD quenched and r²SCAN relaxed. They are from PBE0 with 1/ε∞ of exact exchange, in one snapshot of PET-MAD's zero-point and 300 K vibrations. The channel's edges are HSE06's at r²SCAN's lattice, with the valence edge raised as spin–orbit coupling raises r²SCAN's. The code is our DFT code, but for the channel's lattice and spin–orbit shift and the glass's ε∞, which are VASP's.", "check_against_measurements": {"summary": "This method failed its check, against internal photoemission from one group on 12 channels and photoemission from seven groups on silicon. Between channels, a change in the insulator's conduction edge over the channel's valence edge was 0.68 eV off (root mean square), where 0.5 was allowed and predicting no change gives 0.70. A change of insulator was 0.69 eV off for electrons, against 0.64, and 0.87 for holes, against 0.92. Without silica, both were about twice as far off as predicting no change. Against internal photoemission, the conduction edges of insulators other than silica lay 0.5 eV too low on silicon, on average, and 0.5 eV too high on germanium. Barriers for holes were 0.7 eV too high on average, and Al₂O₃'s and HfO₂'s on silicon 0.9 to 2.3 eV too high. Nine of the alloy channels weren't compared, SiGe among them. The channel's gap, which the barrier for electrons subtracts, is unchecked, as are the density, the permittivity and the bonds.", "properties": {}}, "caveats": ["The potential feels no long-range field, and it sets where the ions near the interface end up, and so the interface's dipole. Melting eight pairs again in r²SCAN moved their mean barriers by up to 0.7 eV, and the standard errors leave that out.", "A stack has a gap if r²SCAN gives it over 0.3 eV at its one k-point. The others are averaged in, and the mean is unsound if they are the majority.", "By our own rule, a cell is partly crystallised if its cations' strongest Bragg peak is over half a perfect crystal's. Glassy ones have 0.15 to 0.4 of it, and some lie between.", "The hybrid's gaps of these glasses can miss those of real films by about 2 eV either way. Silica's is 9.9 eV against a measured 8.9 (Afanas'ev and Stesmans, 2000)."], "this_stack": {"electron_barrier_ev": 0.964, "hole_barrier_ev": 2.576, "r2scan_gap_at_one_k_point_ev": 2.117}, "mean_of_all_stacks": {"electron_barrier_ev": 1.302, "hole_barrier_ev": 2.238, "percent_with_a_gap": 100.0}, "partly_crystallised": false, "strongest_bragg_peak_of_the_cations": 0.325, "mean_atom_of_the_channel_faces": {"bonds_to_insulator_anions": 2.125, "bonds_to_insulator_cations": 0.062, "bonds_along_the_face": 0.0, "share_with_under_four_bonds": 0.0}, "largest_force_left_ev_angstrom": 0.149, "quench_ps": 13.8, "structure_from_learned_potential": {"lattice_angstrom": [[10.9, 0.0, 0.0], [0.0, 10.9, 0.0], [0.0, 0.0, 31.39]], "sites_fractional": [["Ga", 0.0353, 0.0214, 0.4359], ["Ga", 0.281, 0.2607, 0.4429], ["Ga", 0.0156, 0.5069, 0.4386], ["Ga", 0.2535, 0.7129, 0.4309], ["Ga", 0.5161, 0.0103, 0.4297], ["Ga", 0.7504, 0.2352, 0.4522], ["Ga", 0.4994, 0.4979, 0.4299], ["Ga", 0.7167, 0.7211, 0.4368], ["P", 0.1354, 0.3735, 0.3955], ["P", 0.3827, 0.1334, 0.3911], ["P", 0.1392, 0.8727, 0.3943], ["P", 0.3819, 0.6177, 0.3841], ["P", 0.6381, 0.3676, 0.395], ["P", 0.8815, 0.1293, 0.3965], ["P", 0.6234, 0.866, 0.3893], ["P", 0.8753, 0.626, 0.3966], ["Ga", 0.0036, 0.2531, 0.3505], ["Ga", 0.2543, 0.0024, 0.3486], ["Ga", 0.0011, 0.7542, 0.3504], ["Ga", 0.2465, 0.4933, 0.3466], ["Ga", 0.5085, 0.2563, 0.3479], ["Ga", 0.7564, 0.0034, 0.3494], ["Ga", 0.4996, 0.7516, 0.3442], ["Ga", 0.7521, 0.4991, 0.3498], ["P", 0.125, 0.125, 0.3038], ["P", 0.375, 0.375, 0.3038], ["P", 0.125, 0.625, 0.3038], ["P", 0.375, 0.875, 0.3038], ["P", 0.625, 0.125, 0.3038], ["P", 0.875, 0.375, 0.3038], ["P", 0.625, 0.625, 0.3038], ["P", 0.875, 0.875, 0.3038], ["Ga", 0.0, 0.0, 0.2604], ["Ga", 0.25, 0.25, 0.2604], ["Ga", 0.0, 0.5, 0.2604], ["Ga", 0.25, 0.75, 0.2604], ["Ga", 0.5, 0.0, 0.2604], ["Ga", 0.75, 0.25, 0.2604], ["Ga", 0.5, 0.5, 0.2604], ["Ga", 0.75, 0.75, 0.2604], ["P", 0.125, 0.375, 0.217], ["P", 0.375, 0.125, 0.217], ["P", 0.125, 0.875, 0.217], ["P", 0.375, 0.625, 0.217], ["P", 0.625, 0.375, 0.217], ["P", 0.875, 0.125, 0.217], ["P", 0.625, 0.875, 0.217], ["P", 0.875, 0.625, 0.217], ["Ga", 0.0, 0.25, 0.1736], ["Ga", 0.25, 0.0, 0.1736], ["Ga", 0.0, 0.75, 0.1736], ["Ga", 0.25, 0.5, 0.1736], ["Ga", 0.5, 0.25, 0.1736], ["Ga", 0.75, 0.0, 0.1736], ["Ga", 0.5, 0.75, 0.1736], ["Ga", 0.75, 0.5, 0.1736], ["P", 0.125, 0.125, 0.1302], ["P", 0.375, 0.375, 0.1302], ["P", 0.125, 0.625, 0.1302], ["P", 0.375, 0.875, 0.1302], ["P", 0.625, 0.125, 0.1302], ["P", 0.875, 0.375, 0.1302], ["P", 0.625, 0.625, 0.1302], ["P", 0.875, 0.875, 0.1302], ["Ga", 0.9964, 0.0033, 0.0872], ["Ga", 0.2472, 0.2504, 0.0851], ["Ga", 0.0018, 0.4959, 0.0861], ["Ga", 0.2564, 0.7486, 0.0873], ["Ga", 0.4968, 0.0049, 0.0861], ["Ga", 0.7418, 0.2567, 0.0847], ["Ga", 0.5051, 0.498, 0.0839], ["Ga", 0.7507, 0.7493, 0.0866], ["P", 0.1169, 0.366, 0.0403], ["P", 0.3782, 0.1359, 0.04], ["P", 0.1333, 0.8842, 0.0474], ["P", 0.3844, 0.6284, 0.0421], ["P", 0.6224, 0.3778, 0.0334], ["P", 0.8684, 0.1297, 0.0435], ["P", 0.6246, 0.8774, 0.0444], ["P", 0.8808, 0.628, 0.043], ["Ga", 0.971, 0.2544, 0.9938], ["Ga", 0.2637, 0.9951, 0.0015], ["Ga", 0.0369, 0.7378, 0.0073], ["Ga", 0.2502, 0.5002, 0.005], ["Ga", 0.4843, 0.2529, 0.9852], ["Ga", 0.7309, 0.0208, 0.002], ["Ga", 0.4925, 0.7748, 0.9981], ["Ga", 0.7704, 0.5009, 0.9955], ["Sc", 0.8071, 0.7234, 0.685], ["Sc", 0.7572, 0.9273, 0.8455], ["Sc", 0.0393, 0.9925, 0.9272], ["O", 0.6532, 0.306, 0.8228], ["Sc", 0.5184, 0.0917, 0.6067], ["O", 0.6572, 0.9982, 0.6331], ["O", 0.8468, 0.1661, 0.5016], ["O", 0.9245, 0.6219, 0.7263], ["O", 0.6682, 0.565, 0.8173], ["O", 0.3482, 0.3995, 0.9709], ["O", 0.5084, 0.455, 0.8754], ["O", 0.9556, 0.9399, 0.4807], ["Sc", 0.2788, 0.5258, 0.6141], ["Sc", 0.2916, 0.1248, 0.8954], ["Sc", 0.5156, 0.3671, 0.6193], ["Sc", 0.92, 0.9555, 0.759], ["Sc", 0.5203, 0.4431, 0.797], ["O", 0.6073, 0.2384, 0.5823], ["O", 0.7071, 0.7414, 0.6288], ["O", 0.6406, 0.065, 0.8706], ["Sc", 0.4904, 0.2322, 0.7234], ["O", 0.3819, 0.3243, 0.7778], ["Sc", 0.0011, 0.2713, 0.7358], ["O", 0.2714, 0.2935, 0.8676], ["Sc", 0.3612, 0.81, 0.9183], ["O", 0.6564, 0.6705, 0.7206], ["O", 0.0996, 0.2521, 0.7937], ["O", 0.9269, 0.3735, 0.6825], ["Sc", 0.2823, 0.4706, 0.7422], ["O", 0.1553, 0.3464, 0.7121], ["O", 0.1717, 0.6005, 0.7155], ["O", 0.944, 0.5546, 0.8179], ["Sc", 0.5839, 0.9915, 0.9273], ["O", 0.1283, 0.6242, 0.4611], ["Sc", 0.4961, 0.011, 0.8271], ["Sc", 0.9908, 0.298, 0.6258], ["O", 0.9349, 0.4113, 0.4778], ["O", 0.1543, 0.1292, 0.4605], ["O", 0.0287, 0.7269, 0.5524], ["O", 0.9517, 0.3226, 0.857], ["O", 0.9924, 0.8245, 0.959], ["O", 0.1992, 0.8777, 0.5188], ["O", 0.3252, 0.6251, 0.9128], ["Sc", 0.779, 0.9865, 0.4972], ["O", 0.148, 0.2063, 0.63], ["O", 0.6963, 0.8232, 0.4838], ["O", 0.1277, 0.4708, 0.8999], ["O", 0.4454, 0.965, 0.4825], ["O", 0.9219, 0.3074, 0.5672], ["Sc", 0.1879, 0.6962, 0.5179], ["O", 0.9761, 0.1455, 0.9503], ["O", 0.6389, 0.0324, 0.5456], ["O", 0.1398, 0.6197, 0.9812], ["O", 0.2784, 0.5789, 0.5552], ["Sc", 0.789, 0.1673, 0.5707], ["Sc", 0.7898, 0.061, 0.6765], ["O", 0.3194, 0.1461, 0.7221], ["O", 0.0668, 0.014, 0.7911], ["O", 0.4539, 0.5743, 0.6351], ["O", 0.3764, 0.0892, 0.5645], ["O", 0.1864, 0.5062, 0.7963], ["O", 0.7515, 0.4318, 0.8879], ["O", 0.1857, 0.8274, 0.8934], ["O", 0.8533, 0.9643, 0.5612], ["O", 0.8279, 0.0673, 0.8054], ["Sc", 0.6031, 0.6236, 0.5967], ["O", 0.5311, 0.4781, 0.5543], ["O", 0.6506, 0.4464, 0.6561], ["O", 0.8243, 0.8141, 0.7954], ["O", 0.09, 0.4811, 0.6199], ["Sc", 0.9449, 0.5957, 0.5848], ["Sc", 0.3456, 0.4253, 0.5248], ["Sc", 0.2306, 0.2095, 0.5733], ["Sc", 0.6997, 0.8805, 0.5872], ["O", 0.5874, 0.8627, 0.8139], ["O", 0.8417, 0.3286, 0.7652], ["Sc", 0.9253, 0.7232, 0.8449], ["Sc", 0.0636, 0.6255, 0.7704], ["Sc", 0.0098, 0.2734, 0.5114], ["O", 0.8362, 0.8958, 0.7037], ["O", 0.4614, 0.2028, 0.6529], ["O", 0.113, 0.0949, 0.5443], ["O", 0.3502, 0.8607, 0.9806], ["Sc", 0.029, 0.5406, 0.6808], ["O", 0.6023, 0.3913, 0.7403], ["O", 0.0777, 0.768, 0.8097], ["O", 0.9339, 0.6554, 0.6425], ["O", 0.4425, 0.5667, 0.7578], ["O", 0.8565, 0.1675, 0.6306], ["O", 0.6072, 0.601, 0.4655], ["O", 0.4208, 0.9778, 0.8931], ["Sc", 0.8259, 0.7694, 0.9342], ["O", 0.9244, 0.9072, 0.8757], ["O", 0.3908, 0.3995, 0.6901], ["Sc", 0.5104, 0.7917, 0.5007], ["Sc", 0.2731, 0.2555, 0.6737], ["O", 0.4662, 0.2416, 0.9237], ["Sc", 0.6108, 0.2986, 0.8841], ["O", 0.9253, 0.1121, 0.7222], ["Sc", 0.8122, 0.428, 0.8201], ["O", 0.3114, 0.0362, 0.8223], ["O", 0.5414, 0.7922, 0.94], ["Sc", 0.9915, 0.1432, 0.832], ["O", 0.6504, 0.3118, 0.4953], ["Sc", 0.6647, 0.7206, 0.7818], ["Sc", 0.9359, 0.445, 0.9094], ["O", 0.9501, 0.6353, 0.9035], ["Sc", 0.3413, 0.4325, 0.9083], ["O", 0.7277, 0.6071, 0.951], ["Sc", 0.1585, 0.9179, 0.8356], ["O", 0.6424, 0.0939, 0.4596], ["O", 0.3516, 0.7189, 0.4801], ["O", 0.7697, 0.5659, 0.5625], ["O", 0.3673, 0.2139, 0.4951], ["O", 0.6831, 0.186, 0.7091], ["Sc", 0.6485, 0.5878, 0.8896], ["O", 0.2146, 0.0545, 0.9492], ["O", 0.1151, 0.0742, 0.8729], ["Sc", 0.7487, 0.361, 0.7011], ["O", 0.7416, 0.7476, 0.876], ["Sc", 0.5283, 0.5419, 0.6997], ["Sc", 0.138, 0.6538, 0.9178], ["Sc", 0.5393, 0.162, 0.5134], ["Sc", 0.0283, 0.9234, 0.5393], ["Sc", 0.2755, 0.0372, 0.5057], ["O", 0.3741, 0.4257, 0.4615], ["O", 0.7542, 0.935, 0.9509], ["O", 0.1781, 0.3404, 0.5292], ["Sc", 0.6768, 0.4821, 0.516], ["O", 0.3383, 0.3615, 0.5957], ["O", 0.5578, 0.7718, 0.5611], ["O", 0.6033, 0.1122, 0.976], ["Sc", 0.271, 0.1761, 0.7817], ["Sc", 0.1291, 0.3918, 0.8398], ["O", 0.8893, 0.3936, 0.9696], ["O", 0.5387, 0.119, 0.7764], ["Sc", 0.7107, 0.1864, 0.7768]]}, "structure_after_r2scan": {"lattice_angstrom": [[10.9, 0.0, 0.0], [0.0, 10.9, 0.0], [0.0, 0.0, 31.39]], "sites_fractional": [["Ga", 0.0324, 0.021, 0.4359], ["Ga", 0.2792, 0.2579, 0.4451], ["Ga", 0.0056, 0.4987, 0.4356], ["Ga", 0.2416, 0.7004, 0.435], ["Ga", 0.5091, 0.0096, 0.4303], ["Ga", 0.7762, 0.2727, 0.4529], ["Ga", 0.4933, 0.4937, 0.4305], ["Ga", 0.7107, 0.7282, 0.4366], ["P", 0.1355, 0.3716, 0.3952], ["P", 0.3785, 0.134, 0.3909], ["P", 0.1364, 0.8676, 0.3961], ["P", 0.3767, 0.6189, 0.3861], ["P", 0.6362, 0.3693, 0.3946], ["P", 0.8804, 0.1333, 0.397], ["P", 0.6212, 0.8699, 0.3886], ["P", 0.8688, 0.6264, 0.3964], ["Ga", 0.003, 0.2519, 0.3502], ["Ga", 0.2523, 0.9999, 0.3495], ["Ga", 0.9999, 0.7532, 0.3507], ["Ga", 0.246, 0.4934, 0.3466], ["Ga", 0.507, 0.254, 0.3482], ["Ga", 0.7569, 0.0052, 0.3498], ["Ga", 0.4979, 0.7504, 0.3449], ["Ga", 0.7489, 0.4992, 0.3493], ["P", 0.125, 0.125, 0.3038], ["P", 0.375, 0.375, 0.3038], ["P", 0.125, 0.625, 0.3038], ["P", 0.375, 0.875, 0.3038], ["P", 0.625, 0.125, 0.3038], ["P", 0.875, 0.375, 0.3038], ["P", 0.625, 0.625, 0.3038], ["P", 0.875, 0.875, 0.3038], ["Ga", 0.0, 0.0, 0.2604], ["Ga", 0.25, 0.25, 0.2604], ["Ga", 0.0, 0.5, 0.2604], ["Ga", 0.25, 0.75, 0.2604], ["Ga", 0.5, 0.0, 0.2604], ["Ga", 0.75, 0.25, 0.2604], ["Ga", 0.5, 0.5, 0.2604], ["Ga", 0.75, 0.75, 0.2604], ["P", 0.125, 0.375, 0.217], ["P", 0.375, 0.125, 0.217], ["P", 0.125, 0.875, 0.217], ["P", 0.375, 0.625, 0.217], ["P", 0.625, 0.375, 0.217], ["P", 0.875, 0.125, 0.217], ["P", 0.625, 0.875, 0.217], ["P", 0.875, 0.625, 0.217], ["Ga", 0.0, 0.25, 0.1736], ["Ga", 0.25, 0.0, 0.1736], ["Ga", 0.0, 0.75, 0.1736], ["Ga", 0.25, 0.5, 0.1736], ["Ga", 0.5, 0.25, 0.1736], ["Ga", 0.75, 0.0, 0.1736], ["Ga", 0.5, 0.75, 0.1736], ["Ga", 0.75, 0.5, 0.1736], ["P", 0.125, 0.125, 0.1302], ["P", 0.375, 0.375, 0.1302], ["P", 0.125, 0.625, 0.1302], ["P", 0.375, 0.875, 0.1302], ["P", 0.625, 0.125, 0.1302], ["P", 0.875, 0.375, 0.1302], ["P", 0.625, 0.625, 0.1302], ["P", 0.875, 0.875, 0.1302], ["Ga", 0.9977, 0.0031, 0.0861], ["Ga", 0.2434, 0.2541, 0.085], ["Ga", 0.0018, 0.4944, 0.0862], ["Ga", 0.2541, 0.7492, 0.088], ["Ga", 0.4995, 0.0009, 0.0856], ["Ga", 0.7429, 0.2527, 0.0841], ["Ga", 0.5001, 0.5015, 0.0844], ["Ga", 0.7499, 0.7497, 0.0866], ["P", 0.11, 0.3649, 0.0382], ["P", 0.3753, 0.134, 0.042], ["P", 0.1351, 0.88, 0.0457], ["P", 0.374, 0.6291, 0.0412], ["P", 0.6173, 0.3792, 0.0355], ["P", 0.8645, 0.1212, 0.0409], ["P", 0.6208, 0.8673, 0.0412], ["P", 0.8793, 0.6253, 0.0442], ["Ga", 0.9586, 0.2499, 0.9903], ["Ga", 0.2685, 0.9921, 0.0015], ["Ga", 0.0248, 0.7405, 0.0061], ["Ga", 0.2353, 0.5076, 0.0026], ["Ga", 0.4863, 0.248, 0.9899], ["Ga", 0.7213, 0.0135, 0.9979], ["Ga", 0.487, 0.7598, 0.9936], ["Ga", 0.7647, 0.499, 0.9981], ["Sc", 0.762, 0.7362, 0.6871], ["Sc", 0.7172, 0.9308, 0.8546], ["Sc", 0.0248, 0.9842, 0.9286], ["O", 0.6208, 0.3055, 0.8214], ["Sc", 0.5011, 0.1078, 0.6035], ["O", 0.6406, 0.0186, 0.6309], ["O", 0.8299, 0.1729, 0.5041], ["O", 0.878, 0.6314, 0.729], ["O", 0.6226, 0.5637, 0.8164], ["O", 0.3288, 0.416, 0.9654], ["O", 0.4766, 0.4447, 0.8764], ["O", 0.9396, 0.9498, 0.48], ["Sc", 0.2536, 0.52, 0.6205], ["Sc", 0.2671, 0.1302, 0.902], ["Sc", 0.5014, 0.3806, 0.615], ["Sc", 0.8744, 0.9539, 0.7645], ["Sc", 0.4839, 0.4391, 0.7962], ["O", 0.5954, 0.2554, 0.579], ["O", 0.6702, 0.7628, 0.6309], ["O", 0.6003, 0.0804, 0.8715], ["Sc", 0.4769, 0.218, 0.7248], ["O", 0.3529, 0.3075, 0.7749], ["Sc", 0.9679, 0.2768, 0.7422], ["O", 0.2489, 0.2912, 0.8706], ["Sc", 0.3416, 0.8069, 0.9141], ["O", 0.6103, 0.6787, 0.7232], ["O", 0.0606, 0.2259, 0.7984], ["O", 0.9065, 0.3804, 0.6864], ["Sc", 0.2393, 0.4579, 0.7424], ["O", 0.1423, 0.2907, 0.7221], ["O", 0.1242, 0.5883, 0.7195], ["O", 0.8931, 0.566, 0.8213], ["Sc", 0.5348, 0.0299, 0.9294], ["O", 0.1102, 0.6145, 0.4637], ["Sc", 0.4636, 0.0149, 0.8237], ["Sc", 0.9739, 0.3096, 0.6272], ["O", 0.9152, 0.3845, 0.4684], ["O", 0.1558, 0.1217, 0.4608], ["O", 0.0021, 0.7412, 0.5537], ["O", 0.9168, 0.318, 0.8586], ["O", 0.9499, 0.8405, 0.9656], ["O", 0.1792, 0.8828, 0.5191], ["O", 0.2905, 0.6312, 0.8977], ["Sc", 0.7596, 0.9963, 0.4951], ["O", 0.136, 0.2276, 0.6272], ["O", 0.6862, 0.8259, 0.4844], ["O", 0.0944, 0.469, 0.8981], ["O", 0.4235, 0.9377, 0.4764], ["O", 0.9094, 0.3126, 0.568], ["Sc", 0.1602, 0.7026, 0.521], ["O", 0.9571, 0.1462, 0.9449], ["O", 0.6188, 0.0472, 0.5452], ["O", 0.1325, 0.6333, 0.9764], ["O", 0.2405, 0.5893, 0.5621], ["Sc", 0.7793, 0.1673, 0.5723], ["Sc", 0.7652, 0.0724, 0.6772], ["O", 0.3181, 0.1271, 0.716], ["O", 0.0244, 0.99, 0.7963], ["O", 0.4266, 0.5874, 0.6351], ["O", 0.3485, 0.0847, 0.5682], ["O", 0.1246, 0.4751, 0.7938], ["O", 0.7167, 0.432, 0.8899], ["O", 0.1578, 0.8367, 0.9002], ["O", 0.8332, 0.9742, 0.5609], ["O", 0.792, 0.0651, 0.8124], ["Sc", 0.5757, 0.6404, 0.5985], ["O", 0.51, 0.498, 0.5535], ["O", 0.6226, 0.4643, 0.6566], ["O", 0.79, 0.8177, 0.8004], ["O", 0.0537, 0.4952, 0.6229], ["Sc", 0.9213, 0.6125, 0.5875], ["Sc", 0.3227, 0.4577, 0.526], ["Sc", 0.2193, 0.2177, 0.5698], ["Sc", 0.677, 0.8934, 0.5852], ["O", 0.5544, 0.8624, 0.8194], ["O", 0.8065, 0.3492, 0.7661], ["Sc", 0.8943, 0.7323, 0.8488], ["Sc", 0.0196, 0.6177, 0.7753], ["Sc", 0.0004, 0.2652, 0.5136], ["O", 0.8, 0.9061, 0.7061], ["O", 0.4466, 0.2254, 0.6504], ["O", 0.0865, 0.1107, 0.544], ["O", 0.3886, 0.8951, 0.9721], ["Sc", 0.9828, 0.5577, 0.6822], ["O", 0.5591, 0.3989, 0.737], ["O", 0.0609, 0.7493, 0.8185], ["O", 0.8948, 0.6755, 0.6445], ["O", 0.3915, 0.5568, 0.7582], ["O", 0.8506, 0.1687, 0.6327], ["O", 0.5936, 0.6099, 0.4653], ["O", 0.3836, 0.9789, 0.888], ["Sc", 0.7967, 0.7686, 0.9378], ["O", 0.8937, 0.9185, 0.8792], ["O", 0.3203, 0.4253, 0.6822], ["Sc", 0.4973, 0.778, 0.498], ["Sc", 0.2595, 0.2497, 0.6726], ["O", 0.4477, 0.2093, 0.9291], ["Sc", 0.5831, 0.2961, 0.8832], ["O", 0.8732, 0.1236, 0.7338], ["Sc", 0.7689, 0.4355, 0.8231], ["O", 0.2843, 0.0184, 0.8075], ["O", 0.5002, 0.715, 0.9354], ["Sc", 0.9579, 0.1235, 0.8399], ["O", 0.6539, 0.3382, 0.4917], ["Sc", 0.6325, 0.7233, 0.7856], ["Sc", 0.9039, 0.4494, 0.9089], ["O", 0.9242, 0.6444, 0.9065], ["Sc", 0.3066, 0.4454, 0.9048], ["O", 0.7133, 0.6051, 0.9549], ["Sc", 0.1454, 0.914, 0.8349], ["O", 0.6282, 0.0989, 0.4603], ["O", 0.332, 0.6928, 0.4866], ["O", 0.7489, 0.5812, 0.5653], ["O", 0.369, 0.199, 0.4947], ["O", 0.6628, 0.2045, 0.7067], ["Sc", 0.6061, 0.5947, 0.8979], ["O", 0.1937, 0.0565, 0.9542], ["O", 0.1052, 0.0664, 0.8736], ["Sc", 0.7195, 0.3818, 0.7036], ["O", 0.7124, 0.7429, 0.8793], ["Sc", 0.4854, 0.5496, 0.7003], ["Sc", 0.1122, 0.6546, 0.9125], ["Sc", 0.5481, 0.1928, 0.5094], ["Sc", 0.0092, 0.9363, 0.5387], ["Sc", 0.279, 0.0293, 0.5052], ["O", 0.3727, 0.4184, 0.4634], ["O", 0.6943, 0.9293, 0.9442], ["O", 0.1683, 0.3457, 0.5236], ["Sc", 0.6582, 0.5022, 0.5176], ["O", 0.3254, 0.3732, 0.5896], ["O", 0.5404, 0.7815, 0.559], ["O", 0.6115, 0.1302, 0.9779], ["Sc", 0.2311, 0.1674, 0.7706], ["Sc", 0.0962, 0.3663, 0.8427], ["O", 0.877, 0.393, 0.9694], ["O", 0.5358, 0.1098, 0.7729], ["Sc", 0.7019, 0.1877, 0.7762]]}, "definitions": "The barrier for holes is the channel's valence edge less the insulator's, and that for electrons is the insulator's conduction edge less the channel's. By our own rule, the glass's valence edge passes over one filled level for every 20 anions, which in oxides usually puts it 0.2 to 0.7 eV under the highest, and with nitrogen can put it further. Its conduction edge passes over up to as many empty levels that are spread over fewer than ten atoms.", "run_times": ["r²SCAN and HSE06 on the channel's crystal in our DFT code (8 atoms): 15 s on 16 vCPUs (AMD EPYC).", "melt, quench and vibrations of the glass with PET-MAD, 6 runs (105 atoms): 959 to 2,937 s each on 4 vCPUs (AMD EPYC, Intel Xeon).", "r²SCAN relaxation of the glass in our DFT code, 6 runs (105 atoms): 75 to 466 s each on 16 vCPUs (AMD EPYC, Intel Xeon).", "levels of the glass in our DFT code, once with HSE06 and twice with dielectric-dependent PBE0, 6 runs (105 atoms): 253 to 497 s each on 16 vCPUs (AMD EPYC).", "melt and quench of the insulator on the channel with PET-MAD, 10 runs (225 atoms): 481 to 1,650 s each on 16 vCPUs (AMD EPYC, Intel Xeon).", "r²SCAN relaxation of the stack in our DFT code, 10 runs (225 atoms): 153 to 528 s each on 16 vCPUs (Intel Xeon)."]}